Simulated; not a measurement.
{"formula": "Ba2Zr6O13", "space_group": "C2/m", "property": "surface energy and work function", "of": {"face": "(0 1 0)", "termination": "Ba2Zr6O13, with Ba2Zr6O13 at 2.09 Å beneath it as cut"}, "method": {"name": "r²SCAN on a slab", "program": "dft", "known_error": "In our r²SCAN tests, work functions were 0.2 eV too low on average and up to 0.7 (37 faces of 16 crystals), and five elements' mean surface energies within 21% of measurement; compounds' are untested."}, "notes": ["The surface stress is rough: in our test on one face of a metal, it went from 0.8 to 1.9 N/m with the mesh and the thickness.", "The cut breaks 10.4 Ba–O (2.82 to 3.13 Å) and 7.8 Zr–O (2.09 to 2.17 Å) bonds per nm², for the two new faces together.", "The slab is bare and stoichiometric. A learned potential (PET-OMat) chose its cut and starting positions, from which r²SCAN relaxed it, with its middle held. A reconstruction may have been missed, and no other thickness was tried."], "structure": {"cell": {"a": 15.764, "b": 4.173, "c": 9.804, "beta": 96.97}, "sites": [["Ba", "4i", 0.4516, 0, 0.2163], ["Zr", "4i", 0.1207, 0, 0.1038], ["Zr", "4i", 0.1647, 0, 0.447], ["Zr", "4i", 0.2468, 0, 0.777], ["O", "2a", 0, 0, 0], ["O", "4i", 0.066, 0, 0.3022], ["O", "4i", 0.1286, 0, 0.6307], ["O", "4i", 0.169, 0, 0.9194], ["O", "4i", 0.2394, 0, 0.2571], ["O", "4i", 0.2999, 0, 0.5672], ["O", "4i", 0.3804, 0, 0.8783]], "relaxed_in": "r²SCAN", "starting_structure": "a guess, made by putting other elements into another crystal's structure, and relaxing or resizing it with learned potentials", "slab": {"atoms": 105, "thickness_A": 10.4, "surface_cell": {"a": 9.8, "b": 15.76, "gamma": 83.0}}}, "values": {"surface_energy_J_per_m2": 1.04, "work_function_eV": 1.73, "tensile_surface_stress_averaged_over_directions_N_per_m": 0.4, "outer_atoms_move_out_from_slab_middle_A": {"O": {"least": -0.47, "greatest": 0.29}, "Zr": {"least": -0.19, "greatest": 0.03}, "Ba": -0.22}}, "ground_state": {"method": "r²SCAN", "program": "dft", "energy_above_hull_meV_per_atom": 128, "magnetic_order": "none"}, "notes_on_the_results": {"notes": ["The remaining notes are on the crystal's structure and ground state.", "The ground state's Fermi level lies about 1.2 eV above a gap of about 3.5 eV, with 2 electrons between them for every 21 atoms."]}, "run_times": {"this_property": ["The learned potential PET-OMat, first guess at the structure, which DFT may not use (21 atoms): 13 s on 4 vCPUs (AMD EPYC).", "The learned potential PET-OMat, screening and relaxations of candidate slabs, 4 runs: from 62 s (at most 112 atoms, 1 face) to 6.3 min (at most 112 atoms, 15 faces) on 16 vCPUs (AMD EPYC), summing to 12 min.", "r²SCAN relaxation in a fixed cell, 3 runs (cell with vacuum): from 80 s (42 atoms, 45 k-points, 12 steps) to 8.4 min (105 atoms, 12 k-points, 21 steps) on 16 vCPUs, summing to 12 min.", "r²SCAN single point, 6 runs: from 59 s (21 atoms, 637 k-points) to 5.6 min (21 atoms, 768 k-points) on 16 vCPUs (Intel Xeon), summing to 15 min.", "Together these used 11 vCPU-hours.", "These runs were for 3 cuts of its faces together."]}}